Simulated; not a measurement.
{"formula": "Ca2Ir2Ge2B", "space_group": "C2/m", "property": "electric field gradients and quadrupole couplings", "method": {"name": "r²SCAN", "program": "dft", "known_error": "These runs use's own PAW data, which differ from the ground state's."}, "notes": ["The gradients are for atoms at rest. Vzz is the tensor's principal value of largest size. A coupling is the size of eQVzz/h, for the isotope's tabulated quadrupole moment Q (Stone, IAEA, INDC(NDS)-0833, 2021).", "Spin–orbit coupling is left out, which can move the gradients at and beside Ir. In our tests it moved some heavy elements' by next to nothing, and Bi's in Bi₂Se₃ by over half."], "caution": "Some of these results are doubtful; see the notes after them.", "structure": {"cell": {"a": 11.108, "b": 4.248, "c": 7.145, "beta": 129.44}, "sites": [["Ca", "4i", 0.4344, 0, 0.1684], ["Ir", "4i", 0.2044, 0, 0.3116], ["Ge", "4i", 0.1561, 0, 0.6044], ["B", "2a", 0, 0, 0]], "relaxed_in": "r²SCAN", "starting_structure": "a guess, made by putting other elements into another crystal's structure, and relaxing or resizing it with learned potentials"}, "values": {"sites": {"Ca": {"Vzz_1e21_V_per_m2": 0.8, "asymmetry": 0.57, "isotope": "43Ca", "quadrupole_coupling_size_MHz": 0.787, "highest_NQR_line_MHz": 0.163}, "Ir": {"Vzz_1e21_V_per_m2": 4.93, "asymmetry": 0.55, "Vzz_axis": "at 73° to its shortest bond (to B)", "isotope": "191Ir", "quadrupole_coupling_size_MHz": 97.2, "highest_NQR_line_MHz": 51.0}, "Ge": {"Vzz_1e21_V_per_m2": 9.83, "asymmetry": 0.73, "isotope": "73Ge", "quadrupole_coupling_size_MHz": 46.6, "highest_NQR_line_MHz": 7.41}, "B": {"Vzz_1e21_V_per_m2": -2.47, "asymmetry": 0.27, "isotope": "11B", "quadrupole_coupling_size_MHz": 2.43, "highest_NQR_line_MHz": 1.23}}}, "ground_state": {"method": "r²SCAN", "program": "dft", "energy_above_hull_meV_per_atom": 0, "magnetic_order": "none"}, "notes_on_the_results": {"notes": ["By Löwdin's projections in the DFT code, Ir's d orbitals hold 7.99 electrons, and dxy + dx²−y² − (dxz + dyz)/2 − dz² is 0.00, with z along the axis of Vzz. These counts move charge from anions to cations, so they compare only between sites with like neighbours, and to about 0.03 electron. A positive imbalance makes Vzz more positive, but uneven p orbitals, which aren't counted, often outweigh it.", "The gradient at Ir is less sure than the known error says.", "At Ca, Ge and B, a coarser mesh of k-points may change the gradient by up to a quarter, or by 0.04 × 10²¹ V/m² where it is small."]}, "run_times": {"this_property": ["r²SCAN single point with electric field gradients (7 atoms, 3,200 k-points): 1.9 min on 16 vCPUs (Intel Xeon).", "r²SCAN single point with electric field gradients on a coarser k-mesh as a check (7 atoms, 1,512 k-points): 2.4 min on 4 vCPUs (Intel Xeon).", "r²SCAN single point (7 atoms, 720 k-points): 12 s on 16 vCPUs (AMD EPYC).", "Together these used 44 vCPU-minutes."]}}